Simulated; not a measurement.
{"formula": "Cu2TeBr", "space_group": "P4mm", "property": "electric field gradients and quadrupole couplings", "method": {"name": "r²SCAN+rVV10", "program": "dft", "known_error": "In our tests on 74 crystals, 83 quadrupole couplings of various elements lay typically 10% from the measured ones, and within 25% four times in five, though small ones can be far off."}, "notes": ["The gradients are for atoms at rest. Vzz is the tensor's principal value of largest size. A coupling is the size of eQVzz/h, for the isotope's tabulated quadrupole moment Q (Stone, IAEA, INDC(NDS)-0833, 2021).", "Spin–orbit coupling is left out, which can move the gradients at and beside Te. In our tests it moved some heavy elements' by next to nothing, and Bi's in Bi₂Se₃ by over half.", "The remaining notes are on the crystal's structure and ground state.", "r²SCAN binds monovalent Cu in halides too weakly against divalent Cu and the metal, by 0.3 to 0.5 eV for each Cu atom in our tests against measurement. So it makes the real CuCl, CuBr and CuI unstable, and halides with less Cu too stable."], "caution": "Some of these results are doubtful; see the notes after them.", "values": {"sites": {"Cu": {"Vzz_1e21_V_per_m2": -0.69, "asymmetry": 0.12, "Vzz_axis": "at right angles to c", "isotope": "63Cu", "quadrupole_coupling_size_MHz": 3.7, "highest_NQR_line_MHz": 1.85}, "Te": {"Vzz_1e21_V_per_m2": -18.9, "asymmetry": 0.0}, "Br": {"Vzz_1e21_V_per_m2": 9.87, "asymmetry": 0.0, "isotope": "79Br", "quadrupole_coupling_size_MHz": 73.6, "highest_NQR_line_MHz": 36.8}}}, "structure": {"cell": {"a": 3.765, "c": 6.452}, "sites": [["Cu", "2c", 0.5, 0, 0], ["Te", "1a", 0, 0, 0.2668], ["Br", "1b", 0.5, 0.5, 0.732]], "relaxed_in": "r²SCAN+rVV10", "starting_structure": "a calculated one from the Alexandria database"}, "ground_state": {"method": "r²SCAN+rVV10", "program": "dft", "energy_above_hull_meV_per_atom": 19, "magnetic_order": "none"}, "notes_on_the_results": {"notes": ["Among the atoms of Cu, Vzz lies along 2 different directions.", "By Löwdin's projections, Cu's d orbitals hold 9.80 electrons, and dxy + dx²−y² − (dxz + dyz)/2 − dz² is −0.07, with z along the axis of Vzz. These counts move charge from anions to cations, so they compare only between sites with like neighbours, and to about 0.03 electron. A positive imbalance makes Vzz more positive, but uneven p orbitals, which aren't counted, often outweigh it.", "At Te and Br, a coarser mesh of k-points may change the gradient by up to a quarter, or by 0.04 × 10²¹ V/m² where it is small."]}, "run_times": {"this_property": ["r²SCAN+rVV10 single point with electric field gradients, 2 runs (4 atoms): 20 s (4,356 k-points) and 35 s (10,584 k-points) on 16 vCPUs (Intel Xeon).", "r²SCAN+rVV10 single point (4 atoms, 2,268 k-points): 55 s on 4 vCPUs (Intel Xeon).", "Together these used 18 vCPU-minutes."]}}